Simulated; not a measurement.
{"formula": "CsTbS2", "space_group": "P6_3/mmc", "property": "Seebeck coefficient against doping and temperature", "of": {"carriers": "electrons"}, "method": {"name": "Boltzmann equation at a constant relaxation time, on r²SCAN's bands with spin–orbit coupling and without rVV10", "program": "VASP 6.6.1 and BoltzTraP2 26.3.1", "known_error": "In our only tests with gaps over 1 eV in r²SCAN, on three oxides and TiCoSb, whose gaps reach 2.2 eV, it fell short of all 14 measured coefficients, typically by a third. Our checks add no k-points between the lines that a note describes, so a value can occasionally be off by several times what they show, above all where many bands cross near an edge, as in a supercell."}, "notes": ["The bands are VASP's, with its own PAW files, since our DFT code can't give spin–orbit coupling with the PAW files that we made to hold 4f in the core. So their gap without the coupling can differ from the ground state's.", "Each mass is that of one parabolic band with as many electrons and the same conductivity or Seebeck coefficient.", "The values without an axis are for grains of all orientations side by side.", "While one sign of carrier conducts, the coefficient depends on how the relaxation time changes with energy, and not on its length. The second set of values has scattering in proportion to the density of states, which in doped crystals missed measurements by more, nearly always falling short, and sometimes had the wrong sign.", "The highest power factor is sought among the dopings of 10¹⁷ to 10²¹ per cm³ that give the coefficient the carriers' own sign, and leave the Fermi level within 0.5 eV of the gap.", "Doping only moves the Fermi level in the static crystal's bands, which is crude at 10²¹ per cm³. Phonon drag and polarons are left out, and whether the crystal can be so doped or so heated isn't calculated.", "The remaining notes are on the crystal's structure and ground state.", "Tb is calculated as trivalent, with its 4f electrons held in the core, so their moment and levels are left out. Its PAW file is pslibrary's, regenerated with an added f projector that was set by agreement with VASP.", "The gap in r²SCAN+rVV10 is usually too narrow, but the 4f levels that are left out, above all Pr's and Tb's, can really lie inside a wide gap, and make the real one narrower still."], "values": {"net_doping_per_cm3": [1e+18, 1e+19, 1e+20, 1e+21], "seebeck_coefficient_microvolt_per_K": {"300 K": [-514, -318, -139, -37], "600 K": [-605, -408, -217, -72], "900 K": [-659, -461, -267, -102]}, "seebeck_coefficient_with_scattering_by_density_of_states_microvolt_per_K": {"300 K": [-468, -273, -103, -21], "600 K": [-557, -360, -172, -41], "900 K": [-608, -410, -218, -62]}, "seebeck_coefficient_by_axis_microvolt_per_K": {"a": {"300 K": [-514, -318, -139, -39], "600 K": [-605, -408, -217, -76], "900 K": [-661, -464, -270, -109]}, "c": {"300 K": [-513, -317, -138, -33], "600 K": [-604, -407, -216, -62], "900 K": [-654, -456, -261, -85]}}, "conductivity_over_relaxation_time_1e18_per_ohm_m_s": {"300 K": [0.056, 0.56, 5.5, 51], "600 K": [0.054, 0.54, 5.4, 50], "900 K": [0.053, 0.53, 5.2, 49]}, "conductivity_over_relaxation_time_by_axis_1e18_per_ohm_m_s": {"a": {"300 K": [0.059, 0.59, 5.8, 54], "600 K": [0.058, 0.57, 5.7, 53], "900 K": [0.056, 0.56, 5.6, 53]}, "c": {"300 K": [0.05, 0.5, 4.9, 44], "600 K": [0.048, 0.48, 4.8, 42], "900 K": [0.046, 0.46, 4.6, 40]}}, "fermi_level_above_the_conduction_band_bottom_eV": {"300 K": [-0.09, -0.03, 0.06, 0.29], "600 K": [-0.23, -0.11, 0.02, 0.28], "900 K": [-0.4, -0.22, -0.03, 0.27]}, "conductivity_mass_in_electron_masses": {"300 K": [0.5, 0.5, 0.51, 0.56], "600 K": [0.52, 0.52, 0.52, 0.57], "900 K": [0.53, 0.53, 0.54, 0.58]}, "seebeck_mass_in_electron_masses": {"300 K": [1.2, 1.2, 1.2, 1.2], "600 K": [1.2, 1.2, 1.2, 1.2], "900 K": [1.2, 1.2, 1.2, 1.2]}, "highest_power_factor_over_relaxation_time_1e10_W_per_m_K2_s": {"300 K": 11, "600 K": 30, "900 K": 53}, "doping_at_that_power_factor_per_cm3": {"300 K": 1e+20, "600 K": 3e+20, "900 K": 6e+20}, "seebeck_coefficient_at_that_power_factor_microvolt_per_K": {"300 K": -131, "600 K": -132, "900 K": -137}, "gap_of_these_bands_eV": 2.49}, "structure": {"cell": {"a": 4.072, "c": 16.019}, "sites": [["Cs", "2c", "1/3", "2/3", 0.25], ["Tb", "2a", 0, 0, 0], ["S", "4f", "1/3", "2/3", 0.5921]], "relaxed_in": "r²SCAN+rVV10", "starting_structure": "a calculated one from the Materials Project"}, "ground_state": {"method": "r²SCAN+rVV10", "program": "our DFT code", "energy_above_hull_meV_per_atom": 0, "magnetic_order_without_4f_moments": "none"}, "notes_on_the_results": {"notes": ["The bands have a gap of 2.49 eV, against a gap of 2.55 eV without spin–orbit coupling. The 4f electrons of Tb are held in the core. That leaves out their moments, which would scatter the carriers, and their levels, which may lie in the gap and trap them.", "The sums count the calculated bands' states within 1.2 eV of the band edges, with BoltzTraP2's limit on the Fermi function's argument (fd._FD_XMAX) set to 60. For the second set, our script finds the mean squared velocity at each energy in bins of 0.005 meV, on up to eight randomly shifted k-meshes.", "BoltzTraP2 interpolated the bands from 170 k-points that symmetry leaves distinct, and misses further points near the edges by about 4 meV. The crystal's lattice planes lie up to 16.0 Å apart, so each k-point near a band edge was put on a line of 12 across the zone, at right angles to those planes. As a check, the sums were repeated with lines of half as many, and with a Fourier series that is smoother from one line to the next, each time with other random shifts. That changes the given tables of Seebeck coefficients and conductivities by 5% or less, with a coefficient's size taken as at least 86 μV/K and at most 500."]}, "run_times": {"this_property": ["VASP, r²SCAN single point, 2 runs (8 atoms): 63 s (50 k-points, light settings) and 89 s (128 k-points) on 4 vCPUs (Intel Xeon).", "VASP, r²SCAN single point with band energies (8 atoms, 72 k-points, bands at 54 k-points): 2.6 min on 4 vCPUs (Intel Xeon).", "VASP, r²SCAN+SOC single point with band energies, 4 runs (8 atoms, 72 k-points): from 5.4 min (bands at 12 k-points) to 11 min (bands at 71 k-points) on 16 vCPUs (AMD EPYC), summing to 32 min.", "BoltzTraP2, band interpolation and Boltzmann transport, 3 runs (8 atoms, 8 bands): from 12 s (170 irreducible k-points) to 18 s (119 irreducible k-points) on 4 vCPUs (AMD EPYC), summing to 47 s.", "Together these used 8.9 vCPU-hours."]}}